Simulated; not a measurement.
{"formula": "Cu3P4S3Br3", "space_group": "Pnma", "property": "point defect", "of": {"defect": "interstitial H"}, "method": {"name": "r²SCAN supercell at one k-point, searched from several starting structures in PBEsol, corrected for its size, and set against HSE06's band edges", "program": "VASP 6.6.1, with our DFT code for the band edges and the permittivity, and pydefect 0.10.1 for the correction"}, "notes": ["Charges from +1 to −1 were calculated, in a supercell of 104 atoms whose images lie 11.9 Å apart. There, at one mean-value k-point, away from Γ, VASP relaxed 17 defect structures with PBEsol, and then, with r²SCAN, the best at each charge that the defect held. A relaxation stops, often at its first step in the second functional, once it is predicted to gain under 4 meV more in the first or 8 meV in the second, and that gain is counted. One that runs out of steps may have up to 50 meV left. The size correction (after Kumagai and Oba) uses a static permittivity of 5.8 to 7.4 by axis.", "H₂ is taken as no richer than at 1000 K and 1 bar, and all else is at 0 K. Steam and hydrogen's other gaseous compounds are counted only as solids at 0 K, so in a crystal that hydrogen reduces easily the true formation energy is higher.", "Only its likeliest places were calculated, so a lower one may have been missed. Only the nearest neighbours are listed, so longer bonds may be left out. HSE06 often makes so wide a gap too narrow, by a few tenths of an eV or, in the widest, by over 2 eV, so levels may lie further from one edge or both than is given, and one just inside the true gap may be missed. The edges' error also passes into the formation energies of charged states, and of those with a shallow or localised carrier.", "The remaining notes are on the crystal's structure and ground state.", "r²SCAN binds monovalent Cu in halides too weakly against divalent Cu and the metal, by 0.3 to 0.5 eV for each Cu atom in our tests against measurement. So it makes the real CuCl, CuBr and CuI unstable, and halides with less Cu too stable.", "r²SCAN puts Cu's and Ag's filled d levels too high, so such a compound's gap is typically 0.6 to 1.1 eV too narrow, and can close."], "values": {"host_band_gap_eV": 2.71, "stable_charges": [1, 0, -1], "transition_levels": [{"charges": "+1/0", "above_valence_band_eV": 0.75, "below_conduction_band_eV": 1.95}, {"charges": "0/-1", "above_valence_band_eV": 1.62, "below_conduction_band_eV": 1.09}], "formation_energy_with_fermi_level_at_valence_band_top_eV": {"+1": 0.69, "0": 1.45, "-1": 3.07}, "formation_energy_with_fermi_level_in_mid_gap_eV": 1.45, "growth_for_these_energies": {"favours_the_defect": "most", "chemical_potentials_from_elements_at_0_K_eV": {"H": -0.71}, "in_equilibrium_with": ["H₂ gas at 1000 K and 1 bar"]}, "unpaired_electrons": {"+1": 0, "0": 1, "-1": 0}, "capture_of_a_carrier": {"charge_before": -1, "captures": "hole", "zero_phonon_line_eV": 1.62, "relaxation_energy_eV": 0.3, "mean_phonon_energy_meV": 40, "huang_rhys_factor": 7.3, "classical_barrier_to_nonradiative_capture_eV": 1.49, "emission_peak_if_radiative_eV": 1.33, "emission_width_at_300_K_eV": 0.32}}, "structure": {"cell": {"a": 18.899, "b": 9.852, "c": 6.611}, "sites": [["Cu", "4c", 0.1335, 0.25, -0.0224], ["Cu", "8d", 0.1843, 0.0172, 0.4688], ["P", "4c", 0.0232, 0.25, 0.8982], ["P", "4c", 0.3508, 0.25, 0.5622], ["P", "8d", 0.1147, 0.6345, 0.3373], ["S", "4c", 0.4415, 0.25, 0.3818], ["S", "8d", 0.0086, 0.5856, 0.2837], ["Br", "4c", 0.1566, 0.25, 0.3414], ["Br", "8d", 0.1959, 0.0488, 0.836]], "relaxed_in": "r²SCAN", "starting_structure": "a calculated one from the Materials Project"}, "ground_state": {"method": "r²SCAN", "program": "our DFT code", "energy_above_hull_meV_per_atom": 14, "magnetic_order": "none"}, "notes_on_the_results": {"notes": ["Aligned by the mean electrostatic potential, HSE06's valence-band top lies 0.71 eV below r²SCAN's, and its conduction-band bottom 0.27 eV above r²SCAN's, whose gap is 1.73 eV with the supercell's settings. Unless it is said below, a deep level stays put while those edges move, so its depth changes by that edge's shift.", "At a charge of +1, it has 1 P at 1.44 Å. At a charge of 0, with one unpaired electron and 68% of the atoms' spin on one P and one Cu, it has 1 P at 1.43 Å, and one P atom has moved 0.8 Å towards it. At a charge of −1, it has 1 P at 1.43 Å, and one P atom has moved 0.9 Å towards it.", "At a charge of −1 the defect can capture a hole from the valence-band top, which frees 1.62 eV. The atoms then move, by 3.2 amu^½ Å in mass-weighted distance, and give 0.30 eV to phonons, so the emission peaks at 1.33 eV. Of that relaxation, 0.06 eV is the correction for the cell's size, mostly for the ions' polarisation beyond it. The motion and its forces are only those within the cell. By the forces that set off that motion, the phonons' mean energy is 40 meV, and so the Huang–Rhys factor is 7.3. That makes the band 0.26 eV wide at half its height in the cold, and 0.32 eV at 300 K. The two states' parabolas cross 1.5 eV up, which is the classical barrier to capture without light. Any error in HSE06's gap passes into these energies. Stiff modes rule the phonons' mean energy, so the Huang–Rhys factor is a lower bound. In our tests in GaN, this method's emission peaks were 0.15 to 0.9 eV too low.", "H is bonded at −1 as it is at +1, so it isn't a hydride there, and the two electrons are on the host."], "on_the_method": {"known_error": "This sort of defect wasn't checked systematically, but donors' levels deeper than 0.1 eV were 0.4 eV from measured ones on average, and anion vacancies' 0.6 eV; formation energies were 0.5 eV off for Schottky and Frenkel pairs, nearly all in halides, and a like calculation of neutral oxygen vacancies was 0.8 eV off."}}, "run_times": {"this_property": ["Our DFT code, r²SCAN single point (52 atoms, 8 k-points): 27 s on 4 vCPUs (AMD EPYC).", "Our DFT code, HSE06 single point with band energies (52 atoms, 4 k-points, bands at 1 k-point): 3.5 min on 32 vCPUs (AMD EPYC).", "Our DFT code, r²SCAN single point with band energies (52 atoms, 30 k-points, bands at 4 k-points): 26 s on 16 vCPUs (AMD EPYC).", "Our DFT code, r²SCAN DFPT Γ-point phonons, permittivity and Born charges with their ground state (52 atoms, 12 k-points, further k-points of its own for the field's response): 5.8 min on 16 vCPUs (AMD EPYC).", "pydefect, finite-size charge corrections, 18 runs: 2 s each on 4 vCPUs, summing to 36 s.", "Its runs, timed or not, include those on the perfect crystal, and any on an element, but not those behind its hull of competing phases."]}}